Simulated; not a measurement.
{"material": "P6₃/mmc MnAs(10-10) on Pm-3m YPd₃(100)", "family": "joints between two conductors", "design": {"substrate": "YPd3", "film": "MnAs", "fit": 1}, "method": "One abrupt interface between two stoichiometric slabs in vacuum, at 0 K, with the film strained to the substrate. Indices are on the axes of each space group's standard setting. Each crystal was relaxed beforehand in r²SCAN+rVV10 in VASP. The learned potential PET-MAD ranked its faces and endings, and with D3 chose the arrangement, and but for magnetic metals and some other magnets set the film's thinning and inner displacements and each slab's far face, which DFT holds as they are. r²SCAN+rVV10 in our DFT code (PAW, 480 eV, dipole correction) relaxed up to 6 Å on each side of the interface, and the same atoms of each slab alone, for up to three pairs of endings. The values are those of the pair with the highest work of separation less the cost of its two cuts, which is the potential's less what the bare slabs gain in DFT.", "check_against_measurements": {"summary": "The works were compared with published values for 30 pairs. The 6 pairs of solid elements, whose values rest on estimated surface energies, were 0.27 J/m² off (root mean square), but the 24 of a metal on a carbide, nitride or boride, mostly measured as liquid drops and then raised by 28% (the median by which the solid metals' calculated surface energies exceed their liquids' measured surface tensions), were 1.3 J/m² too high on average, and their differences hardly beat predicting none (1.15 against 1.26 J/m²). The work functions of 41 faces, nearly all of elements, were 0.31 eV off, and 0.11 eV too low on average. Works between other compounds, and the distance, are unchecked. About a fifth of the library was added after this comparison: most of its magnets, ordered alloys and semimetals, every crystal of over 24 atoms, and those with Pr, Nd or a noble gas.", "properties": {"work of separation": {"bar": "missed, with an error in a change of 1.18 J/m², against a bar of 0.45 and 1.44 for predicting no change", "least_change_taken_as_resolved": "1.45 J/m²"}, "contact potential": {"bar": "missed, with an error in a change of 0.41 eV, against a bar of 0.30 and 0.82 for predicting no change", "least_change_taken_as_resolved": "0.45 eV"}}}, "warnings": ["r²SCAN often makes a magnetic metal's moments too large, as it may MnAs's.", "Nothing tests how far the two crystals would react in time, or whether this interface could be grown. Other faces, endings or oxygen contents can give very different values."], "substrate": {"formula": "YPd3", "space_group": "Pm-3m", "lattice_lengths_A": [4.083, 4.083, 4.083], "face": "(100)", "cells_in_the_ending": 1, "outer_planes_before_relaxing": "Pd₂, YPd at 2.0 Å", "on_the_relaxed_bare_face": "each element's outermost atom lies at a depth of 0.0 Å for Pd and 2.0 Å for Y", "bare_work_function_eV": 4.78}, "film": {"formula": "MnAs", "space_group": "P6_3/mmc", "lattice_lengths_A": [3.736, 3.736, 5.686], "face": "(10-10)", "cells_in_the_ending": 1, "outer_planes_before_relaxing": "As, Mn₂ at 1.1 Å, As at 2.2 Å", "on_the_relaxed_bare_face": "each element's outermost atom lies at a depth of 0.0 Å for As and 1.1 Å for Mn", "note": "The lattice lengths are the unstrained crystal's, and the bare levels the strained film's.", "bare_work_function_eV": 4.88}, "fit": "3 cells of MnAs(10-10) on 4 of YPd₃(100), with [0001] along [011], in 66.7 Å² and 96 atoms; the film is strained by +3.0% and +1.6% in the plane and −2.5% along its normal", "values": {"work_of_separation_J_per_m2": 2.58, "shortest_distance_across_A": 2.38, "contact_potential_eV": 0.1}, "standard_errors": {}, "definitions": {"work_of_separation_J_per_m2": "The energy to part the interface into two relaxed slabs, with the film still strained.", "shortest_distance_across_A": "The shortest distance between an atom of the substrate and one of the film.", "contact_potential_eV": "The film's work function less the substrate's, on the bare faces that join."}, "search": ["the learned potential PET-MAD, with D3's dispersion, relaxed 32 placings of 2 pairs of endings, and has a work of separation of 3.02 J/m² for this one", "YPd₃ ends, before relaxing and in one cell of its face, in Pd₂, YPd at 2.0 Å", "MnAs ends, before relaxing and in one cell of its face, in As, Mn₂ at 1.1 Å, As at 2.2 Å", "the potential has no spin, and was given V in place of Mn", "in the search, magnetic MnAs kept its bulk's structure throughout"], "other_endings": ["in the same DFT with YPd₃ ending in YPd, Pd₂ at 2.0 Å, which ranks 0.48 J/m² behind: contact potential +1.23 eV and work of separation 2.07 J/m², with a bare work function of 3.65 eV for YPd₃ and As–Pd nearest across (its joined cell's furthest atom, of As, moved 0.41 Å)"], "bonding": "shortest distance across 2.38 Å (As–Pd, the film's atom first); contacts within 1.17 times their covalent radii and 0.7 Å of both atoms' shortest: As–Pd 16.5 per nm² at 2.38–3.02 Å, Mn–Pd 12.0 per nm² at 2.66–2.85 Å", "magnetism": ["bulk MnAs is ferromagnetic, with 3.8 µB on Mn and 3.6 µB for each formula unit, which came lowest from 6 collinear starts in VASP's r²SCAN before it was relaxed, by 61 meV for each magnetic atom; longer and non-collinear orders weren't tried, and the real crystal's may differ", "in our DFT code's spheres, which differ from VASP's, its magnetic atoms nearest the interface have 3.7 to 4.0 µB on Mn, against 3.9 µB on Mn at the bare face; inside the slab they have 3.7 µB on Mn", "with spins started as in the bulk, the joined cell has 89.2 µB, and its parts 90.5"], "moments_of_the_structures_atoms_bohr_magnetons": [-0.03, -0.0, -0.0, -0.01, -0.0, -0.01, -0.0, 0.0, -0.0, -0.02, 0.0, 0.01, -0.03, -0.0, -0.0, -0.0, -0.0, -0.0, -0.0, -0.0, 0.0, 0.01, -0.01, 0.0, -0.03, -0.0, -0.01, -0.0, -0.0, -0.01, 0.0, -0.0, -0.0, -0.02, 0.01, -0.01, -0.03, -0.0, -0.01, -0.01, -0.0, -0.0, 0.0, 0.0, 0.01, 0.0, 0.01, 0.01, -0.29, 3.92, 3.92, -0.16, -0.18, 3.72, 3.72, -0.17, -0.17, 3.66, 3.66, -0.17, -0.15, 3.7, 3.72, -0.14, -0.29, 3.91, 3.91, -0.16, -0.18, 3.72, 3.72, -0.18, -0.17, 3.76, 3.76, -0.17, -0.18, 3.7, 3.72, -0.09, -0.29, 3.91, 3.91, -0.16, -0.18, 3.71, 3.71, -0.18, -0.17, 3.76, 3.76, -0.17, -0.19, 4.03, 4.04, -0.1], "structure": {"cell_A": [[4.083, 4.083, 0.0], [-8.166, 8.166, 0.0], [0.0, 0.0, 38.4]], "symbols": "Y Pd Pd Pd Y Pd Pd Pd Y Pd Pd Pd Y Pd Pd Pd Y Pd Pd Pd Y Pd Pd Pd Y Pd Pd Pd Y Pd Pd Pd Y Pd Pd Pd Y Pd Pd Pd Y Pd Pd Pd Y Pd Pd Pd As Mn Mn As As Mn Mn As As Mn Mn As As Mn Mn As As Mn Mn As As Mn Mn As As Mn Mn As As Mn Mn As As Mn Mn As As Mn Mn As As Mn Mn As As Mn Mn As", "substrate_atoms": 48, "positions_from_the_learned_potential_A": [[-4.08, 4.09, 7.5], [-2.04, 6.12, 7.74], [-4.08, 6.13, 9.58], [-2.04, 4.08, 9.59], [-0.0, 8.17, 11.65], [-2.04, 6.13, 11.65], [-4.07, 6.12, 13.66], [-2.02, 4.08, 13.7], [0.0, 8.15, 15.65], [-2.03, 6.11, 15.72], [-4.22, 6.08, 17.68], [-2.13, 4.09, 17.86], [-4.08, 8.17, 7.5], [-2.04, 10.21, 7.74], [-4.08, 10.21, 9.58], [-2.04, 8.17, 9.59], [-4.09, 8.17, 11.65], [-6.13, 6.13, 11.65], [-4.1, 10.21, 13.66], [-2.04, 8.14, 13.66], [-4.08, 8.16, 15.69], [-2.05, 10.2, 15.6], [-3.96, 10.25, 17.69], [-2.02, 8.29, 17.7], [0.0, 0.0, 7.5], [2.04, 2.04, 7.74], [-0.0, 2.04, 9.58], [-6.13, 8.17, 9.59], [4.08, 4.08, 11.65], [2.04, 2.04, 11.65], [-0.01, 2.07, 13.7], [-6.12, 8.18, 13.66], [4.07, 4.09, 15.63], [2.03, 2.05, 15.72], [0.03, 1.94, 17.85], [-6.16, 8.02, 17.66], [0.0, 4.09, 7.5], [2.04, 6.12, 7.74], [-0.0, 6.13, 9.58], [2.04, 4.08, 9.59], [-0.0, 4.08, 11.65], [-2.04, 2.04, 11.65], [0.01, 6.1, 13.7], [2.01, 4.1, 13.7], [0.01, 4.08, 15.81], [-2.04, 2.05, 15.78], [0.02, 6.22, 17.88], [2.16, 4.12, 17.88], [3.42, 4.71, 30.9], [1.04, 5.05, 29.85], [-1.0, 3.01, 29.85], [-1.34, 5.39, 28.8], [2.06, 6.07, 27.75], [2.4, 3.69, 26.7], [0.36, 1.65, 26.7], [0.02, 4.03, 25.64], [3.42, 4.71, 24.59], [1.04, 5.05, 23.54], [-1.0, 3.01, 23.54], [-1.34, 5.39, 22.49], [2.06, 6.07, 21.44], [2.4, 3.69, 20.39], [0.36, 1.65, 20.39], [0.02, 4.03, 19.34], [0.7, 7.43, 30.9], [-1.68, 7.77, 29.85], [-3.73, 5.73, 29.85], [-4.07, 8.11, 28.8], [-0.66, 8.79, 27.75], [-0.32, 6.41, 26.7], [-2.36, 4.37, 26.7], [-2.7, 6.75, 25.64], [0.7, 7.43, 24.59], [-1.68, 7.77, 23.54], [-3.73, 5.73, 23.54], [-4.07, 8.11, 22.49], [-0.66, 8.79, 21.44], [-0.32, 6.41, 20.39], [-2.36, 4.37, 20.39], [-2.7, 6.75, 19.34], [-2.02, 10.15, 30.9], [-4.41, 10.49, 29.85], [-6.45, 8.45, 29.85], [1.38, 2.67, 28.8], [-3.39, 11.51, 27.75], [-3.04, 9.13, 26.7], [-5.09, 7.09, 26.7], [-5.43, 9.47, 25.64], [-2.02, 10.15, 24.59], [-4.41, 10.49, 23.54], [-6.45, 8.45, 23.54], [1.38, 2.67, 22.49], [-3.39, 11.51, 21.44], [-3.04, 9.13, 20.39], [-5.09, 7.09, 20.39], [-5.43, 9.47, 19.34]], "relaxed_positions_A": [[-4.08, 4.09, 7.5], [-2.04, 6.12, 7.74], [-4.08, 6.13, 9.58], [-2.04, 4.08, 9.59], [-0.0, 8.17, 11.65], [-2.04, 6.13, 11.65], [-4.08, 6.12, 13.66], [-2.03, 4.08, 13.7], [-0.0, 8.16, 15.65], [-2.04, 6.12, 15.71], [-4.2, 6.1, 17.69], [-2.13, 4.13, 17.82], [-4.08, 8.17, 7.5], [-2.04, 10.21, 7.74], [-4.08, 10.21, 9.58], [-2.04, 8.17, 9.59], [-4.09, 8.17, 11.65], [-6.13, 6.13, 11.65], [-4.1, 10.21, 13.66], [-2.04, 8.16, 13.66], [-4.09, 8.17, 15.68], [-2.05, 10.21, 15.64], [-3.98, 10.23, 17.71], [-2.03, 8.27, 17.7], [0.0, 0.0, 7.5], [2.04, 2.04, 7.74], [-0.0, 2.04, 9.58], [-6.13, 8.17, 9.59], [4.08, 4.08, 11.65], [2.04, 2.04, 11.65], [-0.01, 2.06, 13.7], [-6.13, 8.18, 13.66], [4.07, 4.09, 15.64], [2.03, 2.05, 15.72], [0.04, 1.95, 17.81], [-6.15, 8.04, 17.69], [0.0, 4.09, 7.5], [2.04, 6.12, 7.74], [-0.0, 6.13, 9.58], [2.04, 4.08, 9.59], [-0.0, 4.08, 11.65], [-2.04, 2.04, 11.65], [0.01, 6.11, 13.7], [2.02, 4.09, 13.7], [0.0, 4.09, 15.79], [-2.04, 2.05, 15.8], [-0.03, 6.21, 17.83], [2.13, 4.07, 17.82], [3.43, 4.7, 30.86], [1.04, 5.04, 29.81], [-1.0, 3.0, 29.81], [-1.34, 5.38, 28.76], [2.06, 6.06, 27.71], [2.41, 3.68, 26.65], [0.36, 1.64, 26.65], [0.02, 4.02, 25.6], [3.43, 4.7, 24.55], [1.05, 5.05, 23.54], [-1.0, 2.99, 23.54], [-1.33, 5.37, 22.57], [2.07, 6.06, 21.41], [2.34, 3.72, 20.45], [0.32, 1.7, 20.45], [0.02, 4.04, 19.27], [0.7, 7.42, 30.86], [-1.68, 7.76, 29.81], [-3.72, 5.72, 29.81], [-4.06, 8.1, 28.76], [-0.66, 8.78, 27.71], [-0.32, 6.4, 26.65], [-2.36, 4.36, 26.65], [-2.7, 6.74, 25.6], [0.7, 7.42, 24.55], [-1.69, 7.79, 23.46], [-3.74, 5.74, 23.47], [-4.06, 8.1, 22.38], [-0.65, 8.78, 21.29], [-0.27, 6.34, 20.48], [-2.29, 4.31, 20.47], [-2.49, 6.55, 19.29], [-2.02, 10.14, 30.86], [-4.4, 10.48, 29.81], [-6.44, 8.44, 29.81], [1.38, 2.66, 28.76], [-3.38, 11.51, 27.71], [-3.04, 9.12, 26.65], [-5.08, 7.08, 26.65], [-5.42, 9.46, 25.6], [-2.02, 10.14, 24.55], [-4.38, 10.47, 23.46], [-6.43, 8.42, 23.46], [1.38, 2.67, 22.55], [-3.39, 11.51, 21.29], [-3.04, 9.12, 20.16], [-5.07, 7.08, 20.15], [-5.58, 9.63, 19.37]], "largest_force_eV_per_A": 0.064}, "run_times": ["structure search with the learned potential PET-MAD and D3 (96 atoms): 135 s on 16 vCPUs (AMD EPYC).", "r²SCAN+rVV10 relaxation of a slab in our DFT code, 5 runs (48 to 96 atoms): 62 to 2,959 s each on 16 vCPUs (Intel Xeon).", "r²SCAN+rVV10 single point of a slab in our DFT code, 2 runs (96 atoms): 585 to 699 s each on 60 vCPUs (AMD EPYC, Intel Xeon).", "r²SCAN+rVV10 single point of a slab in our DFT code, 3 runs (48 atoms): 46 to 249 s each on 16 vCPUs (Intel Xeon)."]}